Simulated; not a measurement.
{"formula": "RbCl", "space_group": "Pm-3m", "property": "lattice thermal conductivity", "of": {"temperature_K": 600}, "method": {"name": "the phonons' Boltzmann equation with three-phonon, four-phonon and isotope scattering, and wave-like tunnelling between branches, on forces from r²SCAN+rVV10", "program": "The DFT code, phono3py 4.13 and FourPhonon 1.3, with our own scripts for the force constants", "known_error": "In our tests near 300 K, some in PBEsol, crystals that were too anharmonic for this method or had imaginary modes came out at 0.3 to 4 times the measured value."}, "notes": ["Wavevectors q are in the reciprocal axes of the conventional cell.", "The remaining notes are on the crystal's structure and ground state.", "The gap of a halide in r²SCAN+rVV10 is typically 25 to 35% too narrow, by our tests."], "caution": "Some of these results are doubtful; see the notes after them.", "structure": {"cell": {"a": 3.886}, "sites": [["Rb", "1a", 0, 0, 0], ["Cl", "1b", 0.5, 0.5, 0.5]], "relaxed_in": "r²SCAN+rVV10", "starting_structure": "a calculated one from the Materials Project"}, "values": {"conductivity_W_per_m_K": null}, "ground_state": {"method": "r²SCAN+rVV10", "program": "dft", "energy_above_hull_meV_per_atom": 0, "magnetic_order": "none"}, "notes_on_the_results": {"notes": ["The conductivity isn't settled, since in displacements as large as thermal motion's at 600 K the cubic forces are 36.0% of the harmonic ones, and we trust force constants of the lattice at rest only up to 30%. The fitted force constants give no imaginary phonon.", "Its phonons' widths are on average 14.2% of their frequencies, where we trust this perturbation theory only up to 8%. Without four-phonon scattering, whose calculated rates are unsure once they are so high, the mean width would be 9.2%. The solution itself came to 0.70 W/(m K), as a mean over directions. That and the figures below may be far off, and count as no values. In our tests, crystals that were too anharmonic mostly came out at 0.4 to 0.9 times their measured conductivities, but CuI at 4 times. The force constants were fitted to the forces in 72 randomly displaced supercells, with Born charges found by perturbation theory with r²SCAN.", "The heat capacity is 1.40 MJ/(m³ K). In displacements as large as classical thermal motion's, the cubic forces are 36% of the harmonic ones. The strongest bonds set that figure, which says little of a loosely held atom. Over all the modes, most of which carry little heat, the phonons' widths are on average 14.2% of their frequencies, and would be 9.2% without four-phonon scattering. Four-phonon collisions make 35% of the scattering of those that carry the heat.", "Half of the heat is carried by phonons below 43 cm⁻¹, and nine tenths below 103, in a spectrum that reaches 180. Half is carried by free paths of over 4.2 nm, in modes that hold 1.5% of the heat capacity. Half is carried by phonons that are faster than 2.0 km/s, and half by those that live longer than 2.0 ps. These medians follow whichever modes still carry the heat, so more scattering can raise them.", "By frequency, in steps of 20 cm⁻¹ from zero, the shares of the heat are 28, 20, 18, 16, 8, 5 and 4%, with 2% above 140. By branch, counted from the lowest at each wavevector, they are 14, 36, 40, 5, 4 and 2%.", "These are the 8 modes with the largest shares of the heat on this mesh of 9,261 wavevectors, each with its number of equivalent wavevectors, its frequency, speed and lifetime, and their joint share: branch 3 at q = (1/21, 0, 0), ×6, 15 cm⁻¹, 3.7 km/s, 64 ps, 11.9%; branch 2 at q = (1/21, 1/21, 0), ×12, 13 cm⁻¹, 2.3 km/s, 61 ps, 7.3%; branch 3 at q = (1/21, 1/21, 0), ×12, 20 cm⁻¹, 3.4 km/s, 8.8 ps, 2.4%; branch 3 at q = (2/21, 1/21, 0), ×24, 32 cm⁻¹, 3.5 km/s, 4.7 ps, 2.0%; branch 2 at q = (2/21, 2/21, 0), ×12, 26 cm⁻¹, 2.1 km/s, 26 ps, 2.0%; branch 3 at q = (2/21, 0, 0), ×6, 30 cm⁻¹, 3.6 km/s, 13 ps, 1.6%; branch 2 at q = (2/21, 2/21, 1/21), ×24, 27 cm⁻¹, 2.1 km/s, 10 ps, 1.5%; branch 2 at q = (2/21, 1/21, 0), ×24, 19 cm⁻¹, 2.2 km/s, 7.5 ps, 1.4%. The modes nearest Γ also stand for the longer waves that the mesh misses, so their shares, and those of the lowest frequencies, depend on the mesh. The four-phonon rates are sampled at random, so the lifetime and share of a mode that is scattered mostly that way can be far off.", "It would be 62% higher without four-phonon scattering, the same with one isotope of each element, and the same by relaxation times, which treat every collision as resisting the flow. Tunnelling between modes gives 11% of it, or 0.08 W/(m K), which is left out of the shares of the heat above. Our own correction for the longest sound waves, which phono3py's mesh samples poorly, gives 9% of the conductivity. In grains of 100 nm, whose walls scatter every phonon, it is 0.57 W/(m K), or 81% as much. That includes 0.08 W/(m K) of tunnelling, which was calculated again with the walls' scattering added to the modes' widths. Of the heat in those grains, tunnelling aside, half is carried below 53 cm⁻¹ and nine tenths below 112, and the lowest three branches carry 87%. Tunnelling isn't calculated again for the mean values without four-phonon scattering and with one isotope of each element, but is held at 0.08 W/(m K).", "By the fitted force constants, the lowest optical mode at Γ is 116 cm⁻¹, with 71% of its kinetic energy on Cl and 29% on Rb; and the lowest mode of the waves that double the cell, at M, is 54 cm⁻¹, with 100% of its kinetic energy on Rb. A mode can be low because its atoms are heavy, so these shares needn't show which atom is held most loosely.", "At 600 K its phonons are strongly damped. Heat then also shifts their frequencies, which is left out, and can change the value by a third or more.", "A separate calculation of its harmonic spectrum, by frozen waves, found no imaginary mode at its own wavevectors."]}, "run_times": {"this_property": ["Drawing of randomly displaced supercells: 1 s on 4 vCPUs (AMD EPYC).", "r²SCAN+rVV10 single point, 66 runs: from 8 s (18 atoms, 2×2×2 k-mesh) to 21 s (26 atoms, 8 k-points) on 4 vCPUs (Intel Xeon), summing to 15 min.", "r²SCAN+rVV10 single point, 10 runs: from 4 s (30 atoms, 2×2×2 k-mesh) to 17 s (28 atoms, 2×2×2 k-mesh) on 16 vCPUs, summing to 76 s.", "r²SCAN DFPT permittivity and Born charges with their ground state (2 atoms, 256 k-points, further k-points of its own for the field's response): 7 s on 4 vCPUs (Intel Xeon).", "phono3py and FourPhonon, phonon Boltzmann transport with three-phonon scattering and randomly sampled four-phonon processes, after a fit of force constants to given forces (2 atoms, 9,261 three-phonon q-points): 2.3 min on 16 vCPUs (Intel Xeon).", "Together these used 2.0 vCPU-hours."]}}